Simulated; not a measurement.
{"formula": "Ga4SnS7", "space_group": "Pc", "property": "relaxed structure and ground state", "method": {"name": "OFR2", "program": "VASP 6.6.1", "in_general": "The crystal is relaxed with density functional theory in VASP, a plane-wave PAW code, using OFR2, a meta-GGA functional that takes the density's Laplacian in place of the orbitals' kinetic energy, with spin. DFT starts from a learned potential's guess (PET-MAD or PET-OMat) where that lies near the starting structure, and from the starting structure too where the guess goes far. A few collinear magnetic orders are tried wherever a moment survives, and the relaxation keeps the starting symmetry unless such an order lowers it. All this is at 0 K, for perfectly ordered crystals, without zero-point energy, spin–orbit coupling, a Hubbard U or long-range dispersion forces. VASP gives the energies, forces and stresses, and our own optimiser moves the atoms and the cell, with the stress corrected for the finite cutoff. In our tests 14 of 17 magnets with up to four atoms gave a result, for 4 to 38 core-hours each, and most larger ones hadn't after three hours on 16 CPUs. Its stress missed its energy's slope by enough to move the volumes of elemental H, Mn and Fe by 4 to 5%, and its forces on Zr were noisy by up to 0.08 eV/Å. Two elements that it doesn't take here converged in it to energies that seem too low by over 0.1 eV per atom, and a compound could do the same.", "caveats": ["In our tests this functional took one or more elements, which it isn't run on, to energies that seem too low by over 0.1 eV per atom. A compound could do the same."]}, "structure": {"cell": {"a": 7.256, "b": 6.373, "c": 12.44, "beta": 106.5}, "sites": [["Ga", "2a", 0, 0.0604, 0], ["Ga", "2a", 0.2496, 0.4255, 0.5076], ["Ga", "2a", 0.3716, 0.2461, 0.2424], ["Ga", "2a", 0.505, 0.0722, 0.0028], ["Sn", "2a", 0.8482, 0.3694, 0.1975], ["S", "2a", 0.0916, 0.0612, 0.1927], ["S", "2a", 0.2152, 0.2425, 0.9267], ["S", "2a", 0.3704, 0.4179, 0.6931], ["S", "2a", 0.4822, 0.2658, 0.4376], ["S", "2a", 0.6066, 0.0564, 0.1952], ["S", "2a", 0.7322, 0.2637, 0.9564], ["S", "2a", 0.9594, 0.2728, 0.4349]], "relaxed_in": "OFR2", "starting_structure": "a measured one from the Crystallography Open Database", "before_relaxation": {"space_group": "Pc", "cell": {"a": 7.269, "b": 6.361, "c": 12.408, "beta": 106.56}, "sites": [["Ga", "2a", 0, 0.0627, 0], ["Ga", "2a", 0.2514, 0.4225, 0.5097], ["Ga", "2a", 0.3738, 0.2488, 0.2437], ["Ga", "2a", 0.5075, 0.0757, 0.0021], ["Sn", "2a", 0.8498, 0.3801, 0.1976], ["S", "2a", 0.0915, 0.0692, 0.1931], ["S", "2a", 0.2169, 0.2449, 0.9285], ["S", "2a", 0.368, 0.4135, 0.6951], ["S", "2a", 0.4828, 0.2634, 0.4391], ["S", "2a", 0.6094, 0.0647, 0.1948], ["S", "2a", 0.7327, 0.2652, 0.9536], ["S", "2a", 0.9613, 0.2716, 0.4375]]}}, "values": {"volume_Å3_per_atom": 22.98, "density_g_per_cm3": 3.75, "formation_energy_eV_per_atom": -0.702, "band_gap_eV": 2.43, "least_direct_gap_eV": 2.65, "magnetic_order": "none"}, "measured": ["Measured at an unlisted temperature: a = 7.269 Å, b = 6.361 Å, c = 12.408 Å and β = 106.56° (Luo et al., Chemistry of Materials, 2014; COD 4001920). The relaxed volume is 0.3% larger. In the measured cell, the relaxed fractional coordinates put every atom within 0.07 Å of its measured place."], "notes_on_the_results": {"notes": ["Relaxed Ga₄SnS₇: space group Pc, 24 atoms in the primitive cell, 22.98 Å³ per atom, 3.75 g/cm³", "Neighbours: Ga1, Ga2, Ga3 and Ga4 have 4 S at 2.22 to 2.34 Å [GaS₄ tetrahedron, angles 102 to 119°]. Sn has 4 S (2 at 2.65, 1 at 2.90 and 1 at 2.95 Å) [SnS₄, all to one side, with angles of 79 to 155°]. S1, S5, S6 and S7 have 2 Ga at 2.25 to 2.30 Å (102 to 106° apart) and 1 Sn at 2.65 to 2.95 Å. S2 and S4 have 3 Ga at 2.29 to 2.34 Å. S3 has 2 Ga at 2.22 and 2.23 Å (104° apart). The shortest Ga–Sn distance is 3.50 Å and Ga–Ga 3.50 Å.", "Formation energy: −0.702 eV per atom, from α-Ga (space group Cmce), grey Sn (space group Fd-3m) and orthorhombic S₈ (space group Fddd).", "Magnetism: no moments survive from a start with parallel spins.", "Band gap (OFR2): 2.43 eV, indirect, from the zone-boundary point k = (0.5, 0, 0) to Γ. The least direct gap is 2.65 eV, at Γ. Here k is in the reciprocal axes of the conventional cell."]}, "run_times": {"this_calculation": ["The learned potential PET-MAD, first guess at the structure, which DFT may not use (24 atoms): 11 s on 4 vCPUs (AMD EPYC).", "VASP, OFR2 single point, 2 runs (24 atoms): 3.4 min (12 k-points, spin-polarised, light settings) and 8.4 min (36 k-points) on 16 vCPUs.", "The learned potential PET-OMat, finite-difference Hessian to precondition DFT's relaxation (24 atoms): 11 s on 4 vCPUs (AMD EPYC).", "VASP, OFR2 relaxation (24 atoms, 12 k-points, 3 steps): 9.1 min on 16 vCPUs (AMD EPYC).", "VASP, OFR2 single point with band energies (24 atoms, 24 k-points, bands at 90 k-points): 20 min on 16 vCPUs (AMD EPYC).", "Together these used 11 vCPU-hours."]}}